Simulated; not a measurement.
{"formula": "C14H14CuN4O6", "space_group": "P-1", "property": "magnetic ordering temperature, exchange couplings and magnons", "method": {"name": "r²SCAN+rVV10 fit to collinear orders' energies, with a classical Monte Carlo", "program": "The DFT code and UppASD 6.0.2", "known_error": "Our tests had too few crystals with such spins to give its error."}, "notes": ["These values belong to the calculated collinear order, which may well not be the real one, and another order would have others.", "The couplings are from the energies of collinear orders, with the relaxed crystal held. 14 runs were made, in cells of up to 78 atoms. The k-meshes have 12 to 18 points.", "This fit gave KCuF₃ five times its measured temperature, so with spins on Cu its temperatures may be far too high.", "The model leaves out anisotropy, which can hold a collinear order against a small gain.", "The Curie–Weiss temperature is much rougher than an ordering temperature, and can have the wrong sign where couplings compete.", "A coupling's neighbours are the number of such pairs that an atom of its first site has, on average.", "With the same couplings, quantum spins S would have mean-field and Curie–Weiss temperatures (S + 1)/S times as large as these classical ones.", "The remaining notes are on the crystal's structure and ground state.", "r²SCAN binds monovalent Cu in oxides too weakly against divalent Cu and the metal, by about 0.1 eV for each Cu atom in our test against measurement. So it makes Cu₂O unstable against CuO and Cu, though the real one is stable.", "Without a U, the gap in r²SCAN+rVV10 of a compound with moments on an open d shell can be several times too narrow.", "r²SCAN+rVV10 can choose the wrong magnetic order, or give one to a crystal that really has none."], "caution": "Some of these results are doubtful; see the notes after them.", "structure": {"cell": {"a": 5.875, "b": 7.974, "c": 8.51, "alpha": 78.41, "beta": 76.12, "gamma": 88.71}, "sites": [["Cu", "1a", 0, 0, 0], ["C", "2i", 0.1038, 0.7421, 0.5187], ["C", "2i", 0.1167, 0.3458, 0.9637], ["C", "2i", 0.1386, 0.6591, 0.9383], ["C", "2i", 0.2388, 0.5037, 0.9009], ["C", "2i", 0.2643, 0.9173, 0.249], ["C", "2i", 0.474, 0.5067, 0.8099], ["C", "2i", 0.4734, 0.1804, 0.5735], ["O", "2i", 0.0664, 0.9248, 0.2164], ["O", "2i", 0.2093, 0.2055, 0.9456], ["O", "2i", 0.245, 0.7994, 0.8953], ["N", "2i", 0.2955, 0.8362, 0.3931], ["N", "2i", 0.3332, 0.4914, 0.2657], ["H", "2i", 0.0431, 0.2711, 0.5347], ["H", "2i", 0.0504, 0.8091, 0.6213], ["H", "2i", 0.1621, 0.6149, 0.5643], ["H", "2i", 0.3494, 0.0901, 0.6649], ["H", "2i", 0.4209, 0.9793, 0.1607], ["H", "2i", 0.4138, 0.3107, 0.577], ["H", "2i", 0.4831, 0.1576, 0.4499]], "relaxed_in": "r²SCAN+rVV10", "starting_structure": "a measured one from the Crystallography Open Database"}, "values": {"curie_temperature_K": null, "mean_field_temperature_K": null, "curie_weiss_temperature_K": -1.1, "model_keeps_the_order": false, "magnon_bandwidth_meV": null, "mean_spins_with_what_they_induce_μB": {"Cu": 1.0}, "chief_couplings": [{"pair": "Cu–Cu", "distance_Å": 5.88, "neighbours": 2, "J_meV": -0.02}, {"pair": "Cu–Cu", "distance_Å": 7.97, "neighbours": 2, "J_meV": -0.12}, {"pair": "Cu–Cu", "distance_Å": 8.51, "neighbours": 2, "J_meV": 0.0}]}, "ground_state": {"method": "r²SCAN+rVV10", "program": "dft", "energy_above_hull_meV_per_atom": 275, "magnetic_order": "ferromagnetic", "kind_of_order_is_decided_in_this_method": false}, "notes_on_the_results": {"notes": ["They are fitted to E = −Σ J e·e over pairs of unit vectors, so a positive J favours parallel spins. There are 4 couplings, out to 9.1 Å, which take in those of longer bonds. Of the couplings, 1 is too small to tell from none, and taken as none. The fit misses the energies by 0.00 meV per spin, where those energies span 0.28 meV per spin. One of the orders lies 0.28 meV per spin below the calculated order.", "All of one atom's couplings add up to: Cu −0.28 meV.", "Cooled in UppASD, the model ends in another collinear order, 0.28 meV per spin below this order. In that state the Cu–Cu pairs at 5.88 Å that are parallel in this order have a mean cosine of −1.00, and the Cu–Cu pairs at 7.97 Å that are parallel in this order have a mean cosine of −1.00.", "In a classical Monte Carlo (UppASD) the cooled state orders at 0.42 K, against 1.1 K in mean field. Since that state isn't the collinear order that was calculated, neither of its temperatures is given as a value. In one direction its order has next to no stiffness, since its layers or chains are hardly coupled or since couplings cancel, and a lone layer or chain of such spins never quite orders. So the Monte Carlo's figure is only an estimate: the temperature at which the order spreads across the finite sample that was simulated, or across one of its layers. Whether and where the real crystal orders would depend on its anisotropy and on quantum fluctuations, which are left out.", "The remaining notes are on the crystal's structure and ground state.", "Its volume ends 6% smaller than in the measured structure from which it began. The calculation leaves out thermal and zero-point expansion.", "The magnetic order is undecided, since the lowest states are too close to rank with confidence.", "The gap depends on the order: in r²SCAN+rVV10 and on the same k-points, another state, with opposed spins and no net moment, has a gap that is 0.13 eV wider."]}, "run_times": {"this_property": ["r²SCAN+rVV10 single point, 14 runs (78 atoms, spin-polarised): from 12 s (12 k-points) to 34 s (16 k-points) on 16 vCPUs, summing to 5.5 min.", "UppASD, classical Heisenberg Monte Carlo temperature scan with the model's ground state (1 spin and 3 couplings per cell, supercells of some thousands of spins): 34 s on 16 vCPUs (AMD EPYC).", "Together these used 97 vCPU-minutes."]}}